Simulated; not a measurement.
{"material": "amorphous Pd₄₀Cu₂₀Ni₂₀P₂₀", "nominal_atomic_percent": {"Cu": 20.0, "Ni": 20.0, "P": 20.0, "Pd": 40.0}, "how_its_cells_were_made": "The learned potential PET-MAD-S 1.6 cooled 6 melts of about 100 atoms (starting temperature 1600 to 1700 K) at 18 K/ps, with its pressure corrected to DFT's, to 45% of their starting temperature, and then to 300 K in a few ps. VASP, in r²SCAN at one k-point, without spin, then relaxed each glass's atoms and volume at 0 K. So fast a quench leaves more disorder than a real glass has, and the composition may really crystallise or unmix.", "cell": "Number 6 of 6. One cell's values scatter about the glass's.", "atoms_in_the_cell": {"Cu": 20, "Ni": 20, "P": 20, "Pd": 40}, "structure": {"method": "A learned potential's quench, relaxed in r²SCAN by VASP.", "cubic_cell_side_angstrom": 10.983, "positions_angstrom": {"Cu": [[7.02, 6.87, 8.94], [6.72, 8.8, 7.45], [8.66, 1.79, 4.63], [2.8, 4.02, 2.52], [3.06, 8.19, 9.47], [6.04, 4.24, 6.24], [9.45, 0.5, 2.52], [2.12, 8.66, 7.13], [7.43, 2.27, 7.17], [1.79, 4.72, 4.83], [7.16, 6.49, 6.35], [4.8, 1.77, 9.97], [8.26, 9.14, 9.76], [0.45, 1.77, 8.31], [1.02, 1.08, 10.57], [9.3, 10.36, 4.68], [8.17, 2.52, 2.08], [9.89, 1.79, 0.48], [10.51, 9.53, 6.75], [6.3, 2.14, 5.04]], "Ni": [[4.39, 4.79, 4.29], [7.06, 5.04, 1.49], [5.66, 8.81, 9.72], [4.39, 0.38, 4.78], [3.73, 4.97, 6.7], [4.39, 8.34, 0.67], [6.67, 3.98, 3.62], [9.61, 0.86, 6.76], [0.33, 6.86, 6.35], [8.34, 4.1, 5.42], [4.6, 2.48, 3.34], [0.7, 7.9, 10.65], [4.08, 3.89, 0.32], [5.7, 9.16, 2.68], [9.39, 0.59, 9.29], [5.1, 10.74, 0.58], [7.62, 7.26, 0.31], [5.18, 8.6, 5.2], [2.0, 6.24, 8.09], [10.33, 5.29, 4.5]], "P": [[6.58, 9.12, 0.7], [9.67, 7.97, 0.54], [9.37, 2.53, 8.26], [3.78, 5.35, 8.94], [0.47, 4.75, 10.4], [0.03, 0.94, 4.53], [3.98, 2.94, 5.39], [0.6, 7.01, 4.14], [4.61, 0.41, 2.6], [5.08, 4.43, 2.15], [3.15, 9.7, 5.36], [8.52, 10.24, 7.76], [8.71, 4.42, 3.23], [7.47, 5.04, 10.36], [4.99, 6.42, 5.55], [2.36, 7.9, 1.25], [9.46, 5.68, 6.44], [0.48, 7.74, 8.47], [7.17, 9.06, 4.36], [4.2, 10.39, 9.62]], "Pd": [[7.72, 0.22, 0.46], [6.48, 6.73, 3.72], [9.15, 6.52, 2.4], [0.31, 8.42, 2.21], [8.14, 4.65, 8.06], [0.89, 9.29, 4.65], [5.25, 6.11, 10.66], [2.13, 2.07, 4.13], [0.89, 5.63, 2.34], [2.39, 10.04, 0.2], [6.9, 0.47, 3.19], [0.95, 0.37, 2.33], [0.72, 10.05, 8.91], [7.76, 2.67, 10.06], [6.98, 10.82, 5.95], [6.61, 0.25, 8.85], [5.54, 3.93, 8.86], [9.7, 6.28, 9.86], [8.37, 9.14, 2.33], [1.47, 0.3, 6.33], [10.55, 2.94, 3.08], [4.87, 1.81, 7.16], [3.18, 1.58, 1.19], [10.28, 10.18, 0.31], [2.41, 5.89, 10.92], [4.42, 10.03, 7.32], [2.8, 7.21, 5.04], [3.17, 9.53, 2.97], [9.15, 7.8, 4.85], [3.9, 6.53, 2.42], [2.8, 0.91, 8.7], [2.31, 3.53, 9.45], [5.92, 2.31, 1.16], [10.97, 4.49, 8.06], [4.7, 7.18, 7.73], [2.24, 2.95, 6.84], [10.76, 2.97, 5.79], [1.07, 3.17, 0.92], [9.08, 7.71, 7.63], [9.49, 4.35, 0.74]]}}, "density": {"method": "The volume that VASP's r²SCAN gave after the learned potential's quench.", "known_error": "Against 31 measured amorphous metals it was 3% high on average, and its root-mean-square error in a change was 9%.", "g_per_cm3": 9.17}, "resistivity": {"method": "Calculated by the Kubo–Greenwood formula, in r²SCAN without spin, by our plane-wave PAW DFT code, at 500 eV on a shifted 3×3×3 mesh. The formula's delta function is broadened to a half-width of 0.1 eV at 1/e of its height. The conductivity is averaged over the axes. The structure is VASP's relaxed one, with no thermal motion, so the temperature enters only by the Fermi function. Spin–orbit coupling, localisation beyond the cell, and a real sample's impurities, voids and surfaces are left out.", "known_error": "It narrowly missed our bar on 93 measured amorphous metals with under 40% of Mn, Fe and Co. It was about 10% low on average, and the root-mean-square error of the logarithm was 26% (32% among films), against 53% for one constant. By a split made afterwards, the 71 that are based on transition metals give 21% against 28%, with 83% of clearly different pairs in the right order, where our bar is 85%. All ten that measure over 300 µΩ cm came out at 0.4 to 0.7 of that. Only one of the 93 held nitrogen, and none was a boride or phosphide of an early transition metal.", "at_300_k_microohm_cm": 144.0, "at_other_broadenings_microohm_cm": {"0.05 eV": 146.0, "0.2 eV": 141.0, "0.4 eV": 149.0}, "notes_on_the_results": {"cautions": ["Among the checked alloys that were calculated at 100 to 200 µΩ cm, one constant did as well as this method (22%), so a small difference from another such alloy may not be real."]}}, "density_of_states": {"method": "Our sums over the same levels, in r²SCAN without spin, by our plane-wave PAW DFT code, each broadened by exp(−x²/s²) with s = 0.15 eV, and counting both spins.", "known_error": "It wasn't checked against measurements. A measured Sommerfeld coefficient is larger than the bare one, by the electrons' coupling to vibrations and spins.", "at_the_fermi_level_per_ev_and_atom": 0.44}, "run_times": ["r²SCAN ground state and Kubo–Greenwood sums in our DFT code (100 atoms): 253 s on 16 vCPUs (AMD EPYC)."]}